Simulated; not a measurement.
{"formula": "Ta2Nb2Ru", "space_group": "I4/mmm", "property": "plasma frequency and Fermi velocity", "method": {"name": "r²SCAN", "program": "The DFT code and BoltzTraP2 26.3.1", "known_error": "In our tests on 28 metals, its plasma frequencies missed the measured ones by 13% in the median and were mostly too high, most of all in the magnets Fe and FeSn, at 1.7 and 2.6 times the measured."}, "notes": ["BoltzTraP2 interpolated the bands from 244 irreducible k-points. The sums over the Fermi surface are at 300 K, without spin–orbit coupling. The plasma frequency is Drude's, unscreened. All electrons are taken to have one mean free path λ, which isn't calculated. Correlations that make electrons heavier are left out."], "values": {"plasma_frequency_eV": 5.61, "rms_fermi_velocity_1e5_m_per_s": 6.1, "resistivity_times_mean_free_path_1e-16_ohm_m2": 10.2, "lowest_plasma_frequency_eV": 3.87, "highest_plasma_frequency_eV": 6.3, "resistivity_times_mean_free_path_along_best_axis_1e-16_ohm_m2": 7.89, "resistivity_times_mean_free_path_along_worst_axis_1e-16_ohm_m2": 24.3}, "structure": {"cell": {"a": 3.216, "c": 16.413}, "sites": [["Ta", "4e", 0, 0, 0.4036], ["Nb", "4e", 0, 0, 0.2004], ["Ru", "2a", 0, 0, 0]], "relaxed_in": "r²SCAN", "starting_structure": "a calculated one from the Alexandria database"}, "ground_state": {"method": "r²SCAN", "program": "dft", "energy_above_hull_meV_per_atom": 0, "magnetic_order": "none"}, "notes_on_the_results": {"notes": ["The plasma frequency is 6.30 eV in the ab plane and 3.87 along c, with a root mean square of 5.61. On their own k-mesh, these sums have 0.55 states per eV and atom at the Fermi level.", "The resistivity times λ is 7.89 × 10⁻¹⁶ Ω m² in the ab plane and 24.3 along c, with a harmonic mean of 10.2."]}, "run_times": {"this_property": ["r²SCAN single point with band energies, 3 runs (5 atoms, 576 k-points): from 9 s (bands at 87 k-points) to 17 s (bands at 320 k-points) on 4 vCPUs (AMD EPYC), summing to 40 s.", "BoltzTraP2, band interpolation and Boltzmann transport, 2 runs (5 atoms, 5 bands): 5 s (87 irreducible k-points) and 6 s (244 irreducible k-points) on 4 vCPUs (AMD EPYC).", "Together these used 3.4 vCPU-minutes."]}}